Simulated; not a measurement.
{"material": "A free film of monoclinic (P2₁/c) ZrO2 with (110) faces, 6 layers of cations thick, at its crystal's own lattice, bare", "series": ["A free film of monoclinic (P2₁/c) ZrO2 with (110) faces, at its crystal's own lattice, bare. What changes is the thickness.", "A free film of a compound in the phase monoclinic (P2₁/c) with (110) faces, 6 layers of cations thick, at its crystal's own lattice, bare. What changes is the compound.", "A free film of ZrO2 with faces that come from the fluorite cube's {110}, 6 layers of cations thick, at its crystal's own lattice, bare. What changes is the phase and its face."], "method": "Plane-wave PAW DFT in VASP 6.6.1, with static nuclei and a 600 eV cutoff, on a neutral periodic film of Zr12O24 with 14 Å of vacuum and a dipole correction. It was cut from the crystal's r²SCAN+rVV10 structure (indexed on a cell of 5.130, 5.234 and 5.291 Å at 90.0°, 99.1° and 90.0°), with a face of 5.291 × 7.328 Å at 96.4°. Energies are on a 2×1 k-mesh that is shifted off Γ. Levels are on a 2×2 one with Γ, which can miss a band's edge, and so are HSE06's energies, as differences from r²SCAN+rVV10's. One-shot HSE06 is HSE06's energy and levels on r²SCAN+rVV10's orbitals, without self-consistency. There is no vibrational energy, substrate or electrode. The learned potential PET-MAD, with an electrostatic term of ours, relaxed 242 arrangements of a face on 1 cut between the layers of cations, with the inside held, and then 10 whole films. It also relaxed 1 start made from the forms that like films take at another thickness or strain, in a smaller cell or in a like compound. With steps from PET-MAD, r²SCAN+rVV10 relaxed 1 structure. No larger cell was searched, and no other phase unless this film or a like one fell into it. Every atom was free, with no symmetry. The other functionals' values are single points on that structure and on its crystal's. By our own marks, a film keeps its phase if at most a twentieth of its middle layers' bonds break, as few are new, and as vectors they lie within 0.42 Å of the crystal's on average. A bond that moves by over 1.2 Å counts as broken.", "known_errors": ["r²SCAN+rVV10's bare surface energies, as means over Wulff shapes, against 17 measured on oxides, nearly all by calorimetry on powders: 28% off on average (our mark is 25%), and 7 are too large in size; the changes between them are 79% off (mark 50%), and 37 of 49 go the right way. This missed our marks. The measurements disagree too: monoclinic ZrO2 has 3.45 J/m² by its heat of solution (Radha et al., 2009), and 1.93 by that of adsorbing water (Drazin and Castro, 2015).", "r²SCAN+rVV10's shifts of the outer atoms, against 18 from diffraction on TiO2, Al2O3, MgO and ZnO: 64% off on average (our mark is 40%), and 12 are too large in size; 16 of 18 have the right sign. This missed our marks.", "The crystals' ionisation energies in HSE06, one-shot or self-consistent, against 9 from photoemission on oxides and GaN: 7% off on average (our mark is 10%), and 3 are too large in size; the changes between them are 71% off (mark 50%), and 24 of 27 go the right way. This missed our marks.", "A search with twice the effort, from another seed, found a lower form, by over 0.02 J/m², in 0 of 40 bare films that keep their phase. The largest gain was 0.00 J/m², or 0% of their mean surface energy.", "The records give the forms so found, but a film with no such start may have missed as much.", "In PBEsol, Quantum ESPRESSO's energies for each area differ from VASP's by 1.1% on average, in 82 of our bare films.", "On average over the 319 of our bare ZrO2 films that had both, one-shot HSE06 differs from self-consistent HSE06 by 0.2% in the energy for each area, +0.05 eV (+0.6%) in the ionisation energy and +0.12 eV (+2.4%) in the gap."], "thickness_at_the_crystal's_density_nm": 1.09, "r²SCAN+rVV10_phase": "Of the 50 bonds that its middle has as cut, it has broken 0, and it has made 0 new. As vectors they lie 0.17 Å from the crystal's. The coordination there is 6.7. So it keeps its phase.", "energies": {"about": "The film's energy over that of its crystal, for the area of its two faces, so it's their mean.", "surface_energy_J_per_m2": {"r²SCAN+rVV10": 1.697, "r²SCAN": 1.48, "PBEsol": 1.361, "LDA": 1.553, "one-shot HSE06": 1.363, "HSE06": 1.361, "spread_as_percent_of_the_main_value": 20}, "the_compound's_usual_phase": "monoclinic (P2₁/c)", "the_film's_energy_over_that_phase's_crystal_meV_per_cation": {"r²SCAN+rVV10": 680.4, "r²SCAN": 593.3, "PBEsol": 545.8, "LDA": 622.7, "one-shot HSE06": 546.2, "HSE06": 545.5}}, "r²SCAN+rVV10_stress": {"about": "The film's stress beyond its crystal's, as the mean of its two faces. It's positive where a face would shrink, and x is along the cell's first axis.", "surface_stress_N_per_m": {"xx": -2.62, "yy": 1.76, "xy": 0.12}}, "levels_eV": {"the_top's_vacuum_over_the_bottom's": {"r²SCAN+rVV10": 0.0, "r²SCAN": 0.0, "PBEsol": 0.0, "LDA": 0.0, "HSE06": 0.0}, "about_the_edges": "Against the vacuum beside each face. The film's own edges are its last filled and first empty levels, wherever in the film they lie. The crystal's edges are those of the bulk, placed by the mean potential at the middle layers' cations, so they leave out surface states and confinement.", "the_film's_own_edges": {"r²SCAN+rVV10": {"top": {"ionisation_energy": 6.07, "electron_affinity": 1.88}, "bottom": {"ionisation_energy": 6.08, "electron_affinity": 1.89}, "gap": 4.19}, "one-shot HSE06": {"top": {"ionisation_energy": 6.82, "electron_affinity": 1.48}, "bottom": {"ionisation_energy": 6.82, "electron_affinity": 1.49}, "gap": 5.33}, "HSE06": {"top": {"ionisation_energy": 6.75, "electron_affinity": 1.55}, "bottom": {"ionisation_energy": 6.75, "electron_affinity": 1.55}, "gap": 5.2}}, "the_crystal's_edges": {"r²SCAN+rVV10": {"top": {"ionisation_energy": 6.06, "electron_affinity": 1.92}, "bottom": {"ionisation_energy": 6.07, "electron_affinity": 1.92}, "gap": 4.15}, "one-shot HSE06": {"top": {"ionisation_energy": 6.79, "electron_affinity": 1.48}, "bottom": {"ionisation_energy": 6.8, "electron_affinity": 1.48}, "gap": 5.31}, "HSE06": {"top": {"ionisation_energy": 6.72, "electron_affinity": 1.5}, "bottom": {"ionisation_energy": 6.72, "electron_affinity": 1.5}, "gap": 5.22}}}, "r²SCAN+rVV10_structure": {"about": "Coordinations are Hoppe's effective ones, with their weighted bond lengths. An anion's charge is Bader's, with its hydrogens'. A face's anions are those down to 1.2 Å under its outer layer of cations.", "space_group_within_0.05_A": "P-1", "its_cut_leaves_two_like_faces": true, "the_crystal": {"coordination": 6.7, "bond_A": 2.143, "bader_charge_e": 2.67, "anions": ["4 O on 3 cations at 2.10 Å, -1.31 e", "4 O on 4 cations at 2.21 Å, -1.36 e"]}, "layers_of_cations_from_the_top": {"coordination": [5.3, 6.5, 6.7, 6.7, 6.5, 5.3], "bond_A": [2.079, 2.136, 2.132, 2.132, 2.136, 2.079], "bader_charge_e": [2.59, 2.65, 2.66, 2.66, 2.65, 2.59]}, "spacings_between_them_A": [1.253, 2.304, 1.385, 2.304, 1.253], "their_changes_from_the_crystal's_percent": [-17.5, 8.7, -8.9, 8.7, -17.6], "each_face's_anions_and_any_foreign_ones_inside": {"top": ["1 O on 2 cations at 1.99 Å, -1.25 e", "4 O on 3 cations at 2.12 Å, -1.32 e"], "bottom": ["1 O on 2 cations at 1.99 Å, -1.25 e", "4 O on 3 cations at 2.12 Å, -1.32 e"]}, "cell_A": [[5.291, 0.0, 0.0], [-0.814, 7.283, 0.0], [0.0, 0.0, 23.4]], "fractional_positions": {"O": "0.4544 0.0331 0.7000; 0.9805 0.0443 0.6980; 0.5709 0.4465 0.6945; 0.0927 0.5258 0.6865; 0.8520 0.7714 0.6347; 0.3638 0.8259 0.6142; 0.9792 0.2582 0.6110; 0.4751 0.2474 0.6062; 0.5606 0.5499 0.5482; 0.0640 0.5587 0.5454; 0.6866 0.9646 0.5413; 0.1980 0.0360 0.5196; 0.9291 0.2822 0.4804; 0.4405 0.3535 0.4587; 0.0631 0.7594 0.4546; 0.5665 0.7682 0.4518; 0.6520 0.0705 0.3938; 0.1480 0.0598 0.3889; 0.7632 0.4922 0.3858; 0.2749 0.5466 0.3653; 0.0347 0.7923 0.3135; 0.5566 0.8712 0.3055; 0.1465 0.2738 0.3020; 0.6725 0.2849 0.3000", "Zr": "0.1686 0.8124 0.6842; 0.2560 0.2729 0.6790; 0.7018 0.0204 0.6312; 0.7761 0.4898 0.6249; 0.2544 0.3181 0.5336; 0.3385 0.7883 0.5256; 0.7887 0.5301 0.4744; 0.8727 0.0002 0.4664; 0.3512 0.8282 0.3751; 0.4252 0.2978 0.3688; 0.8711 0.0452 0.3210; 0.9583 0.5057 0.3158"}}, "run_times": ["a crystal's r²SCAN+rVV10 relaxation in VASP, with steps from PET-MAD, 10 runs (12 to 24 atoms): 274 to 1,537 s each on 16 vCPUs (AMD EPYC, Intel Xeon).", "a search of the faces with the learned potential PET-MAD, 2 runs (36 atoms): 109 to 228 s each on 16 vCPUs (Intel Xeon).", "a film's r²SCAN+rVV10 relaxation in VASP, with steps from PET-MAD (36 atoms): 315 s on 16 vCPUs (Intel Xeon).", "relaxations with the learned potential PET-MAD (36 atoms): 23 s on 8 vCPUs (AMD EPYC).", "a film's single points in VASP, in r²SCAN+rVV10, r²SCAN, PBEsol and the LDA, with Bader's charges by critic2 (36 atoms): 394 s on 16 vCPUs (AMD EPYC).", "a film's one-shot HSE06 single point in VASP, after one in r²SCAN+rVV10 (36 atoms): 509 s on 16 vCPUs (Intel Xeon).", "a film's HSE06 single point in VASP, after one in r²SCAN+rVV10 (36 atoms): 1,907 s on 32 vCPUs (AMD EPYC).", "a crystal's single points in VASP, in r²SCAN+rVV10, r²SCAN, PBEsol and the LDA, with Bader's charges by critic2 (12 atoms): 163 s on 8 vCPUs (Intel Xeon).", "a crystal's one-shot HSE06 single point in VASP, after one in r²SCAN+rVV10, 2 runs (12 atoms): 160 to 197 s each on 8 vCPUs (AMD EPYC, Intel Xeon).", "a crystal's HSE06 single point in VASP, after one in r²SCAN+rVV10, 2 runs (12 atoms): 1,028 to 1,148 s each on 32 vCPUs (AMD EPYC).", "a crystal's single points in VASP, in r²SCAN+rVV10, r²SCAN, PBEsol and the LDA, with Bader's charges by critic2 (12 atoms): 179 s on 16 vCPUs (AMD EPYC).", "a crystal's r²SCAN+rVV10 relaxation in VASP, with steps from PET-MAD, 2 runs (12 atoms): 330 to 446 s each on 8 vCPUs (Intel Xeon)."]}